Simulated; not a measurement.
{"formula": "Ba2IrPtZn6", "space_group": "Fm-3m", "property": "barrier to an atom's migration", "of": {"atom": "Ba", "mechanism": "vacancy", "path": "the easiest"}, "method": {"name": "r²SCAN in a supercell, on paths from nudged elastic bands in the learned potential PET-MAD", "program": "The DFT code, with UPET 0.3.1 and ASE 3.30 for the paths", "known_error": "For vacancies in eight pure metals in our tests, plain r²SCAN missed measured barriers by 0.12 eV on average."}, "notes": ["The barrier is the least energy, above the lowest form of one isolated vacancy, at which the hops that were found join into an endless path. The energy to make the vacancy, its binding to other defects, and zero-point motion are left out.", "The supercell has 80 atoms and repeats every 13.8 Å, with the crystal's lattice held. The vacancy is neutral, since the crystal is a metal.", "The potential's own figures come from structures that the learned potential PET-MAD relaxed and DFT didn't. The potential was trained on r²SCAN.", "Only hops between Ba's own sites were tried, though in an alloy a path through another element's may be lower.", "Within one search, any second potential only recalculates the energies, with no atom moved, and its figures aren't given here.", "The search follows a limited number of forms and hops, and can miss a lower path.", "Fixed settings of the search for hops, unless a run says otherwise: BFGS relaxes the defect's forms to 0.015 eV/Å or for 150 steps, whichever comes first. Each hop is first relaxed halfway along, in up to 5 of the roomiest ways past the atoms in between. Only hops that may bear on a barrier, and a few more, get a band, by one of those ways. Another way gets one only if its middle lies below that band's top, so a lower way can be missed. A band starts with 5 to 9 images between its ends, and has springs of 1 eV/Å² and the improved tangent. FIRE moves it to 0.3 eV/Å or for 25 steps, and then, with its top image climbing and looser limits for the others, to 0.04 eV/Å or for 80 steps. A band that passes a resting place is split there. A top image that hasn't settled is then moved on its own, by BFGS. A hop is given up if its ends relax to other places, if over 0.12 eV/Å is left on its top image, or if an atom jumps over 2.2 Å between images. In a larger cell BFGS relaxes each form and saddle to 0.01 eV/Å or for 110 steps, with a saddle kept from moving along its unstable mode, or along its band if none is found. It counts as lost there if its fastest atom's distance to one of its 4 nearest neighbours changes by over 0.3 Å. Any band still running 120 minutes into the search is stopped, and so is any relaxation at 180 minutes.", "Fixed settings of the denser bands in PET-MAD: up to 12 hops that still have no saddle, and may decide the easiest path or the barrier that was asked for, get such bands from two starts, and keep the lower. Those have 7 to 35 images between their ends, whatever number the run has set, and springs of 5 eV/Å². FIRE moves them whole for up to 250 steps, and only then do their top images climb, by BFGS. They are given up 220 minutes into the search, and in this potential the search's other two limits on time are 180 minutes longer than usual.", "Fixed settings of DFT's correction of a hop: it takes up to 10 quasi-Newton steps, which start from the potential's force constants and move no atom over 0.2 Å. They end once the next is predicted to change the energy by under 0.02 eV, or 0.06 after the last that is allowed, and that change is added. A saddle whose first forces reach 0.15 eV/Å (rms) is also tested by a step off it, if any step is left.", "The values leave out spin–orbit coupling."], "caution": "Some of these results are doubtful; see the notes after them.", "values": {"barrier_eV": 0.93, "path_crosses_the_crystal": "in all three directions", "hops_calculated_in_DFT": [{"between": "two Ba sites", "length_Å": 4.88, "direction": "along ⟨100⟩", "saddle_above_the_lowest_form_eV": 0.93}], "neighbours_of_the_moving_atom": {"at_the_limiting_saddle": "4 Zn at 3.10 Å, 2 Pt at 3.40 Å and 2 Ir at 3.50 Å", "nearest_other_atom_there": "Zn at 4.00 Å", "nearest_Zn_there_had_they_not_moved": "2.44 Å", "nearest_Zn_when_it_is_on_its_lattice_site": "12 at 3.45 Å"}, "by_the_learned_potential_alone": {"barrier_without_size_correction_eV": null, "energies_along_the_limiting_hop_without_size_correction_eV": [0.0, 0.14, 0.5, 0.9, 1.24, 1.41, 1.29, 0.96, 0.54, 0.18, 0.0], "limiting_hop_bows_by_Å": 0.0}}, "structure": {"cell": {"a": 9.758}, "sites": [["Ba", "8c", 0.25, 0.25, 0.25], ["Ir", "4a", 0, 0, 0], ["Pt", "4b", 0.5, 0.5, 0.5], ["Zn", "24e", 0.2486, 0, 0]], "relaxed_in": "r²SCAN", "starting_structure": "a calculated one from the Alexandria database"}, "ground_state": {"method": "r²SCAN", "program": "dft", "energy_above_hull_meV_per_atom": 0, "magnetic_order": "none"}, "notes_on_the_results": {"notes": ["The barrier isn't corrected for the strain between the defect and its periodic copies, which is often worth 0.1 eV. The potential's correction, from a cell of 320 atoms (19.5 Å), wasn't applied, since the potential misses r²SCAN's energy for a form or saddle here by over 0.2 eV. With the larger cell's energies, the potential's own barrier would go from 1.41 to 1.70 eV. No elastic band was run there, and its forms and saddles were only relaxed again, so one of them may have turned into another.", "On the potential's vacancy and saddle, r²SCAN found forces of 0.09 eV/Å (rms). Relaxing them in r²SCAN moved atoms by up to 0.15 Å. That took 1 step for the vacancy and 2 steps for the saddle.", "Of 2 candidate hops, the potential has a finished band for 1. Those with no finished band include one of 6.90 Å along ⟨110⟩, whose roughly relaxed middle lies at 3.80 eV.", "The potential's own barrier has no value, since the top of a hop that may decide the barrier changes from 1.41 to 1.70 eV between supercells of 80 and 320 atoms. Taken as they stand, its energies give 1.41 eV in this supercell."]}, "run_times": {"this_property": ["The learned potential PET-MAD, relaxations and nudged elastic bands for a vacancy's hops, then single points of the smaller cell in PET-OMat (79 atoms, at least 1 path, minima and saddles relaxed again with 319 atoms): 2.6 min on 16 vCPUs (AMD EPYC).", "The learned potential PET-MAD, finite-difference Hessian to precondition DFT's steps, 2 runs (79 atoms): 51 to 52 s each on 4 vCPUs (Intel Xeon).", "r²SCAN single point, 5 runs (79 atoms, 3×3×3 k-mesh): 1.8 to 2.9 min each on 16 vCPUs, summing to 11 min.", "Together these used 3.7 vCPU-hours."]}}